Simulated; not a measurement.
{"formula": "C8H13F2N3O3S", "space_group": "P2_1", "property": "band gap", "method": {"name": "HSE06, without phonons or spin–orbit coupling, but for the values that name the coupling", "program": "dft", "known_error": "In our tests on crystals of molecules or rare-gas atoms, HSE06's gap was 2 to 4.6 eV narrower than our G₀W₀'s and 3.8 narrower than one measured band gap, though 0.3 above one edge of absorption."}, "notes": ["Coordinates of k are in the reciprocal axes of the conventional cell."], "structure": {"cell": {"a": 5.265, "b": 11.868, "c": 8.57, "beta": 105.31}, "sites": [["C", "2a", 0.0128, 0, 0.1569], ["C", "2a", 0.0236, 0.2348, 0.1755], ["C", "2a", 0.0705, 0.7792, 0.4895], ["C", "2a", 0.1249, 0.5566, 0.7547], ["C", "2a", 0.1638, 0.0632, 0.074], ["C", "2a", 0.2621, 0.7345, 0.6423], ["C", "2a", 0.3737, 0.6353, 0.4291], ["C", "2a", 0.4507, 0.5152, 0.4066], ["H", "2a", 0.0069, 0.9091, 0.1492], ["H", "2a", 0.1165, 0.3056, 0.4918], ["H", "2a", 0.1612, 0.849, 0.4411], ["H", "2a", 0.2503, 0.5134, 0.6927], ["H", "2a", 0.2776, 0.2256, 0.0289], ["H", "2a", 0.2707, 0.4395, 0.2051], ["H", "2a", 0.3218, 0.9322, 0.9797], ["H", "2a", 0.3387, 0.4561, 0.4603], ["H", "2a", 0.3653, 0.8026, 0.7192], ["H", "2a", 0.3401, 0.0062, 0.5312], ["H", "2a", 0.4086, 0.0625, 0.923], ["H", "2a", 0.4774, 0.6934, 0.3686], ["H", "2a", 0.4772, 0.3218, 0.8294], ["O", "2a", 0.0333, 0.3379, 0.1885], ["O", "2a", 0.4122, 0.4947, 0.2393], ["O", "2a", 0.4432, 0.663, 0.5993], ["N", "2a", 0.1194, 0.6707, 0.7437], ["N", "2a", 0.1545, 0.1773, 0.0827], ["N", "2a", 0.3118, 0.0174, 0.9897], ["S", "2a", 0.0231, 0.6614, 0.3518], ["F", "2a", 0.4685, 0.3575, 0.7179], ["F", "2a", 0.4986, 0.2827, 0.9711]], "relaxed_in": "r²SCAN+rVV10", "starting_structure": "a measured one from the Crystallography Open Database"}, "values": {"band_gap_eV": 4.12, "gap_type": "direct", "valence_top_at": "zone-boundary point k = (0.5, 0, −0.5)", "conduction_bottom_at": "zone-boundary point k = (0.5, 0, −0.5)", "least_direct_gap_eV": 4.12, "band_gap_with_spin_orbit_eV": 4.12}, "ground_state": {"method": "r²SCAN+rVV10", "program": "dft", "energy_above_hull_meV_per_atom": 203, "band_gap_eV": 3.19, "magnetic_order": "none"}, "notes_on_the_results": {"notes": ["Spin–orbit coupling doesn't change the gap in r²SCAN on this structure, and so is taken not to change HSE06's."]}, "run_times": {"this_property": ["HSE06 single point with band energies (60 atoms, 12 k-points, bands at 6 k-points): 64 s on 16 vCPUs (Intel Xeon).", "r²SCAN single point, 2 runs (60 atoms): 12 s (24 k-points) and 43 s (84 k-points) on 16 vCPUs (Intel Xeon).", "r²SCAN single point with band energies, 3 runs (60 atoms, 24 k-points): from 22 s (bands at 17 k-points) to 49 s (bands at 75 k-points) on 16 vCPUs (Intel Xeon), summing to 1.7 min.", "r²SCAN+SOC single point with band energies (60 atoms, 24 k-points, with a search for the band edges over many further k-points): 3.8 min on 16 vCPUs (Intel Xeon).", "Together these used 2.0 vCPU-hours.", "Of these, the runs added for a study of the band edges with spin–orbit coupling (methods run: r²SCAN, r²SCAN+SOC) used 1.7 vCPU-hours.", "A calculation may also rest on runs that weren't added for it."]}}